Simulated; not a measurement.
{"formula": "IrPt3Zn4", "space_group": "P4/mmm", "property": "plasma frequency and Fermi velocity", "method": {"name": "r²SCAN", "program": "The DFT code and BoltzTraP2 26.3.1", "known_error": "In our tests on 28 metals, its plasma frequencies missed the measured ones by 13% in the median and were mostly too high, most of all in the magnets Fe and FeSn, at 1.7 and 2.6 times the measured."}, "notes": ["BoltzTraP2 interpolated the bands from 200 irreducible k-points. The sums over the Fermi surface are at 300 K, without spin–orbit coupling. The plasma frequency is Drude's, unscreened. All electrons are taken to have one mean free path λ, which isn't calculated. Correlations that make electrons heavier are left out."], "values": {"plasma_frequency_eV": 6.69, "rms_fermi_velocity_1e5_m_per_s": 9.12, "resistivity_times_mean_free_path_1e-16_ohm_m2": 10.5, "lowest_plasma_frequency_eV": 6.67, "highest_plasma_frequency_eV": 6.74, "resistivity_times_mean_free_path_along_best_axis_1e-16_ohm_m2": 10.4, "resistivity_times_mean_free_path_along_worst_axis_1e-16_ohm_m2": 10.6}, "structure": {"cell": {"a": 2.852, "c": 13.807}, "sites": [["Ir", "1a", 0, 0, 0], ["Pt", "1b", 0, 0, 0.5], ["Pt", "2g", 0, 0, 0.2482], ["Zn", "2h", 0.5, 0.5, 0.1215], ["Zn", "2h", 0.5, 0.5, 0.3734]], "relaxed_in": "r²SCAN", "starting_structure": "a calculated one from the Alexandria database"}, "ground_state": {"method": "r²SCAN", "program": "dft", "energy_above_hull_meV_per_atom": 28, "magnetic_order": "none"}, "notes_on_the_results": {"notes": ["The plasma frequency is 6.67 eV in the ab plane and 6.74 along c, with a root mean square of 6.69. On their own k-mesh, these sums have 0.29 states per eV and atom at the Fermi level.", "The resistivity times λ is 10.4 × 10⁻¹⁶ Ω m² in the ab plane and 10.6 along c, with a harmonic mean of 10.5."]}, "run_times": {"this_property": ["r²SCAN single point with band energies, 2 runs (8 atoms, 392 k-points): 18 s (bands at 84 k-points) and 28 s (bands at 200 k-points) on 4 vCPUs (AMD EPYC).", "r²SCAN single point with band energies (8 atoms, 392 k-points, bands at 320 k-points): 9 s on 16 vCPUs (AMD EPYC).", "BoltzTraP2, band interpolation and Boltzmann transport, 2 runs (8 atoms): 30 s (10 bands, 84 irreducible k-points) and 30 s (11 bands, 200 irreducible k-points) on 4 vCPUs (Intel Xeon).", "Together these used 9.5 vCPU-minutes."]}}